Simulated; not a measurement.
{"formula": "YbCoGaO4", "space_group": "R3m", "property": "effective masses", "method": {"name": "r²SCAN+U without spin–orbit coupling or phonons, as the bare bands' conductivity masses, averaged over each edge's carriers at 300 K", "program": "The DFT code and BoltzTraP2 26.3.1"}, "notes": ["A carrier's mass is the harmonic mean over directions.", "The distance to the next band is the least at one k-point, among the states within 0.1 eV of the edge.", "The masses are averaged over magnetic domains.", "Spin–orbit coupling on its heavy atoms can change the masses markedly.", "The moments are held in their order, which a real crystal may have lost at 300 K. Another order, even of nearly the same energy, can halve or double a heavy mass.", "Values are capped at 50 mₑ. A heavier mass is only rough, and the interpolation's noise can make it far too light.", "The magnetic cell is 4 times as large as the crystal's primitive cell. That folds the bands, so the next band can be the same one, brought from another wavevector.", "These masses can depend strongly on the U, and with the same U two codes differed by a quarter in one of our tests. Real carriers in such a crystal may hop as small polarons, which are left out.", "The remaining notes are on the crystal's structure and ground state.", "r²SCAN binds trivalent Yb too weakly, by about 0.6 eV for each Yb atom beyond its usual error, and divalent YbCl₂ by 0.4, in our tests against measurement. It also puts Yb's filled 4f levels too high, which narrows the gap of a compound of divalent Yb or closes it.", "Beside the open 4f shell of trivalent Ce, Eu or Yb, the gap in r²SCAN+U usually opens at the 4f levels, and was 4 to 8 times too narrow in our tests on five oxides.", "r²SCAN+U can choose the wrong magnetic order, or give one to a crystal that really has none."], "caution": "Some of these results are doubtful; see the notes after them.", "values": {"electron_mass_mₑ": 42, "electron_masses_by_direction_mₑ": {"in the ab plane": 44, "along c": 38}, "electron_density_of_states_mass_mₑ": 21, "effective_density_of_conduction_states_at_300_K_per_cm3": 2.5e+21, "distance_to_the_next_conduction_band_of_its_spin_eV": 0.0, "hole_mass_mₑ": 10, "hole_masses_by_direction_mₑ": {"in the ab plane": 7.2, "along c": "over 50"}, "hole_density_of_states_mass_mₑ": 9.2, "effective_density_of_valence_states_at_300_K_per_cm3": 6.9e+20, "distance_to_the_next_valence_band_of_its_spin_eV": 0.0}, "structure": {"cell": {"a": 3.418, "c": 24.992}, "sites": [["Yb", "3a", 0, 0, 0], ["Co", "3a", 0, 0, 0.2131], ["Ga", "3a", 0, 0, 0.7848], ["O", "3a", 0, 0, 0.1203], ["O", "3a", 0, 0, 0.2923], ["O", "3a", 0, 0, 0.7092], ["O", "3a", 0, 0, 0.8617]], "relaxed_in": "r²SCAN+U (U = 2.3 eV on Co)", "starting_structure": "a calculated one from the Alexandria database"}, "ground_state": {"method": "r²SCAN+U", "program": "dft", "energy_above_hull_meV_per_atom": 20, "magnetic_order": "antiferromagnetic"}, "notes_on_the_results": {"notes": ["Holes: 7.20 mₑ in the ab plane and 110 along c, with a harmonic mean of 10.4. Their density-of-states mass, with all bands and valleys, is 9.15 mₑ. At the edge's own wavevector, the next band of its spin lies 0.17 eV lower. Among the states within 0.1 eV of the edge, that vertical distance falls to zero.", "The gap of these bands, 0.72 eV, is well under HSE06's, 3.06, but HSE06 can overstate the gaps of such compounds, so either may be the nearer."], "on_the_method": {"known_error": "We have no test on magnets or on bands as narrow as its electrons' and holes', whose masses depend strongly on the functional and the U, and whose real carriers often hop as small polarons."}}, "run_times": {"this_property": ["r²SCAN+U single point with band energies, 8 runs (28 atoms, 200 k-points, spin-polarised): from 16 min (bands at 1 k-point) to 28 min (bands at 160 k-points) on 16 vCPUs (Intel Xeon), summing to 3.0 h.", "BoltzTraP2, band interpolation and Boltzmann transport (28 atoms, 20 bands, 292 irreducible k-points): 8 s on 4 vCPUs (AMD EPYC).", "Together these used 47 vCPU-hours."]}}